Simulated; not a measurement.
{"formula": "MnTe", "space_group": "Pnma", "property": "magnetic ground state among collinear orders", "method": {"name": "r²SCAN+rVV10", "program": "dft", "known_error": "On insulators without a U in our tests, it told rightly whether a magnet has a net moment or is an antiferromagnet in 124 of 135, missed measured ordered moments by 0.4 μB on average, and gave an order to 9 of 22 that really have none. Its competing phases and elements may have used any of our builds. Put on one zero, their energies agreed within 0.13 meV per atom in nine of ten, but about one magnetic run in fifty ended in another state."}, "notes": ["The moments are spins alone, and a site's is that within a sphere whose radius is about 0.4 of its atom's shortest bond.", "The values with spin–orbit coupling rest on a further run, with no atom moved and the spins started along c. All the others leave it out.", "Without a U, the gap in r²SCAN+rVV10 of a compound with moments on an open d shell can be several times too narrow.", "With spin–orbit coupling a gap in r²SCAN+rVV10 is usually too narrow, so it needn't be nearer the real one than the gap without."], "caution": "Some of these results are doubtful; see the notes after them.", "values": {"magnetic_order": "antiferromagnetic", "kind_of_order_is_decided_in_this_method": true, "net_moment_μB_per_formula_unit": 0.0, "site_moments_μB": {"Mn": [4.28, -4.28]}, "with_spin_orbit": {"sizes_of_spin_moments_μB": {"Mn": 4.27}}, "without_it_on_the_same_k_points": {"sizes_of_spin_moments_μB": {"Mn": 4.28}}, "list_of_orders": [{"order": "the ground state's order (spins opposed in all of the Mn–Mn pairs at 3.45 Å, none at 4.13 Å and all at 5.91 Å)", "energy_meV_per_magnetic_atom": -158}, {"order": "spins opposed in all of the Mn–Mn pairs at 3.45 Å, half at 4.13 Å and all at 5.91 Å", "energy_meV_per_magnetic_atom": -148}, {"order": "spins opposed in all of the Mn–Mn pairs at 3.45 Å, half at 4.13 Å and none at 5.91 Å", "energy_meV_per_magnetic_atom": -147}, {"order": "spins opposed in all of the Mn–Mn pairs at 3.45 Å, all at 4.13 Å and all at 5.91 Å", "energy_meV_per_magnetic_atom": -139}, {"order": "parallel spins", "energy_meV_per_magnetic_atom": 0}]}, "structure": {"cell": {"a": 7.043, "b": 4.513, "c": 7.493}, "sites": [["Mn", "4c", 0.1231, 0.25, 0.0955], ["Te", "4c", 0.2387, 0.25, 0.4426]], "relaxed_in": "r²SCAN+rVV10", "starting_structure": "a calculated one from the Materials Project"}, "ground_state": {"method": "r²SCAN+rVV10", "program": "dft", "energy_above_hull_meV_per_atom": 45}, "notes_on_the_results": {"notes": ["By their coarse meshes of k-points, the list's energies can be several meV off.", "The crystal's relaxation moved far from the starting structure.", "The crystal's relaxation began in space group P2_1/m with 8 atoms in the primitive cell, and ended within 0.03 Å of the higher symmetry of space group Pnma.", "The crystal lies 45 meV per atom above another structure of this formula, one from our own calculations in space group P4/nmm.", "Another structure of this formula, a measured one (COD 1537607) in space group P6_3/mmc, lies 33 meV per atom below the crystal.", "Spins are opposed in all of the Mn–Mn pairs at 3.19 Å and in none at 4.21 Å. The spins form alternating (010) layers, 2.3 Å apart.", "This is the lowest state found from 19 collinear starts. The list's distances and energies, per Mn, are from rougher runs with fewer k-points, on the structure relaxed from parallel spins. With the two compared states relaxed and with the full k-points, this state lies 196 meV per Mn below parallel spins. The list leaves out further states, from −133 up."]}}